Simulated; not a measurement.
{"formula": "ScAuSi", "space_group": "P-6m2", "property": "relaxed structure and formation energy", "method": {"name": "r²SCAN", "program": "our DFT code", "known_error": "On alloys and other crystals with few anions or none in our tests, it missed measured formation enthalpies by 0.05 eV per atom and volumes by 1.5% on average."}, "notes": ["A learned potential took the relaxation's first steps, and DFT finished it. No distortion of lower symmetry was looked for, except any that an order of spins or orbitals brings, so the crystal may be unstable against one.", "The values with spin–orbit coupling rest on a further run, with no atom moved. All the others leave it out. In our tests on six compounds, our DFT code and VASP differed by 0.01 eV per atom on average in the coupling's effect on the formation energy.", "The hull is built from a list of measured and predicted phases of these elements, in the same method. Most of those were relaxed by a learned potential and then loosely by DFT, which in a few left the potential's cell as it was.", "In our tests the cohesive energies of 22 transition metals missed by 0.4 eV per atom on average, and a compound carries its elements' errors in proportion.", "The states at the Fermi level are averaged over about 0.1 eV.", "A label such as Sc1 counts that element's sites, in the structure's order.", "The formation energy is relative to hcp Sc (ferromagnetic in r²SCAN, unlike the real metal; the moments lower it by about 40 meV per atom), fcc Au and diamond Si."], "structure": {"cell": {"a": 4.222, "c": 6.87}, "sites": [["Sc", "1a", 0, 0, 0], ["Sc", "1b", 0, 0, 0.5], ["Au", "2h", "1/3", "2/3", 0.2146], ["Si", "2i", "2/3", "1/3", 0.296]], "relaxed_in": "r²SCAN", "before_relaxation": {"source": "a measured one from the Crystallography Open Database", "space_group": "P-6m2", "cell": {"a": 4.212, "c": 6.803}, "sites": [["Sc", "1a", 0, 0, 0], ["Sc", "1b", 0, 0, 0.5], ["Au", "2h", "1/3", "2/3", 0.2158], ["Si", "2i", "2/3", "1/3", 0.297]]}}, "values": {"formation_energy_eV_per_atom": -0.805, "energy_above_hull_meV_per_atom": 0, "cohesive_energy_eV_per_atom": 4.84, "band_gap_eV": 0.0, "states_at_fermi_level_per_eV_per_atom": 0.12, "unenhanced_sommerfeld_coefficient_mJ_per_K2_per_mol_of_atoms": 0.27, "density_g_per_cm3": 8.46, "volume_Å3_per_atom": 17.67, "magnetic_order": "none", "formation_energy_with_spin_orbit_eV_per_atom": -0.838, "band_gap_with_spin_orbit_eV": 0.0, "states_at_fermi_level_with_spin_orbit_per_eV_per_atom": 0.15, "dimensions_of_bonding": 3, "is_polar": false, "nearest_neighbours_Å": {"Au–Si": 2.5, "Sc–Si": 2.81, "Sc–Au": 2.85}, "neighbours": {"Sc1": "6 Au at 2.85 Å, 6 Si at 3.17 Å and 2 Sc at 3.43 Å", "Sc2": "6 Si at 2.81 Å, 6 Au at 3.13 Å and 2 Sc at 3.43 Å", "Au": "3 Si at 2.50 Å, 6 Sc (3 at 2.85 and 3 at 3.13 Å) and 1 Au at 2.95 Å", "Si": "3 Au at 2.50 Å, 1 Si at 2.80 Å and 6 Sc (3 at 2.81 and 3 at 3.17 Å)"}, "lowest_mixture_of_other_formulas": [{"formula": "Sc2AuSi2", "space_group": "P4/mbm", "share_of_atoms": 0.556, "formation_energy_eV_per_atom": -0.82, "structure_is_from": "OQMD"}, {"formula": "ScAu2", "space_group": "I4/mmm", "share_of_atoms": 0.333, "formation_energy_eV_per_atom": -0.874, "structure_is_from": "the Materials Project"}, {"formula": "Si", "share_of_atoms": 0.111}], "energy_above_that_mixture_meV_per_atom": -58}, "measured": ["Measured at an unlisted temperature: a = 4.212 Å and c = 6.803 Å (Fornasini et al., Journal of Alloys and Compounds, 1992; COD 1510292). The relaxed volume is 1.5% larger. In the measured cell, the relaxed fractional coordinates put every atom within 0.01 Å of its measured place.", "Measured: volume 17.42 Å³/atom (diffraction)."], "notes_on_the_results": {"notes": ["Another structure of this formula, one built by analogy with a form of ScAuGe, in space group P6_3mc, lies 3 meV per atom above the crystal, which counts as a tie, and has nearly the same volume.", "The relaxed crystal is itself among the listed phases, one from the Materials Project, and the Materials Project or the COD lists a sample in its space group.", "No lower state came from starting with parallel spins.", "It has no gap, as the valence and conduction bands overlap, by at least 0.52 eV.", "With spin–orbit coupling it has no gap, as the valence and conduction bands overlap by at least 0.49 eV. Without it there is none, as they overlap by at least 0.52 eV. The two overlaps come from different k-points, so a change in them needn't all be the coupling's."]}, "run_times": {"relaxation_and_ground_state": ["Our DFT code, r²SCAN single point, 5 runs (6 atoms): from 14 s (405 k-points, light settings) to 60 s (405 k-points, spin-polarised, light settings) on 4 vCPUs, summing to 2.8 min.", "Our DFT code, r²SCAN relaxation (6 atoms, 486 k-points, 6 steps): 60 s on 4 vCPUs (Intel Xeon).", "Our DFT code, r²SCAN single point with band energies, 2 runs (6 atoms, 600 k-points): 17 s (bands at 188 k-points) and 17 s (bands at 12 k-points) on 4 vCPUs (AMD EPYC).", "Our DFT code, r²SCAN single point with band energies (6 atoms, 600 k-points, bands at 503 k-points): 12 s on 16 vCPUs (AMD EPYC).", "Our DFT code, r²SCAN single point with density of states (6 atoms, 245 k-points, 1,960-point k-mesh for the density of states): 14 s on 4 vCPUs (Intel Xeon).", "Our DFT code, r²SCAN+SOC single point with density of states (6 atoms, 245 k-points, 1,960-point k-mesh for the density of states): 16 s on 16 vCPUs (AMD EPYC).", "Our DFT code, r²SCAN+SOC single point with band energies (6 atoms, 245 k-points, bands at 9 k-points): 62 s on 4 vCPUs (Intel Xeon).", "Together these used 30 vCPU-minutes."]}}